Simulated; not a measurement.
{"material": "amorphous GeO₂", "defect": "holes trapped by the film itself, singly and as a closed-shell pair", "method": "These results are calculated by density functional theory, in the hybrid HSE06 unless a key names another functional. The film is modelled by 6 periodic cells, with no surface, which were chosen from 11 for a low energy and a wide gap. First the learned potential PET-MAD-S 1.6 quenched them from the melt at about 60 K/ps, with springs to keep hot anions from pairing. r²SCAN then aged each by keeping whichever of over 100 local disturbances lowered it, and r²SCAN+rVV10 relaxed it to zero stress. Plain r²SCAN then relaxed its atoms once more. Each site is one cell, with the deepest trap that was found in it at each charge. A pair can lie elsewhere than a single carrier, or switch several bonds, so U needn't be one trap's. Our plane-wave PAW DFT code relaxed each charge at fixed volume and spin, first in r²SCAN (500 eV) from distorted starts and from the neighbouring charges' structures, and then in HSE06 (450 eV) from the best of those, at the k-point (¼, ¼, ¼), with Γ too for the band edges. Spin–orbit coupling and zero-point motion are left out. Charged cells have Kumagai and Oba's correction, and vertical levels that of Gake et al., both in our own code, with the film's dielectric constants from perturbation theory in r²SCAN, at Γ in one to three of its cells.", "known_error": "In our tests, mostly on vacancies, H and main-group guests in oxides and nitrides, a site's thermodynamic level in HSE06 moved by 0.05 eV in VASP at the same structures (root mean square), by 0.2 in a cell four times as large, and by 0.2 with 60% more starts, which moved a mean of six sites by 0.1. Most hardly moved, and a few by 1 eV or more. Those starts moved HSE06's vertical levels by 0.4 eV, and formation energies in both HSE06 and r²SCAN by 0.2, apart from two sites in Si₃N₄. Where we compared them, HSE06's gaps of such cells lay from about 1.5 eV under measured ones (SiO₂ and AlN) to about 1 over (Nb₂O₅), so whether a level near an edge is in a real film's gap isn't settled.", "check_against_measurements": "In HSE06, eleven vertical levels in amorphous oxides were 0.9 eV from measured absorption, photoemission and detrapping energies (root mean square), which misses our bar of 0.6, though an absorption also has the attraction that these leave out. The error in a change was 1.2 eV, against 2.1 for predicting none. HSE06's thermodynamic levels in two silicate glasses failed against redox potentials in melts: under 80% of pairs were in order, and changes were worse than predicting none. A melt compensates each charge and these cells don't, and the errors follow the defect's charge, by about 1 eV for each unit.", "definitions": "A level is the Fermi level at which two relaxed charges are equal in energy, whatever barrier lies between them. A vertical level keeps the atoms of its first charge, and has no attraction between electron and hole. Each method's edges are its own highest filled and lowest empty levels of the same cell with nothing added. They can be tail states, and they and the film's own traps can lie on the miscoordinated atoms that a fast quench leaves. U is the level at which a charge gains an electron less that at which it loses one. A carrier counts as spread if under about half of it lies in a sphere of 15 atoms' volume. So small a cell can't hold a shallow, hydrogen-like state. A state with no unpaired electron is spin-restricted. Each method has its own state of each charge, which is the lowest that it found, except that one with a spread carrier has to be 0.7 eV lower to count. Charges that weren't tried can be lower, as the film itself can trap further carriers. A bond is any contact within 0.45 Å of the covalent radii's sum that no third atom bridges at over 80°. An atom's spin or share is that in its Voronoi cell.", "charges_tried": ["+2", "+1", "0"], "site": "6 of 6", "the_host_cells_atoms_by_number_of_bonds_in_r2scan": {"Ge": {"4": 36}, "O": {"2": 72}}, "structure_before_relaxing_made_from_the_r2scan_host": {"lattice_angstrom": [[12.216, -0.336, -0.375], [-0.352, 12.298, 0.174], [-0.378, 0.186, 11.481]], "positions_angstrom": {"Ge1": [4.86, 0.44, 0.19], "Ge2": [6.83, 8.52, 10.1], "Ge3": [-0.54, 3.35, 10.43], "Ge4": [0.73, 9.36, 10.86], "Ge5": [4.32, 2.21, 8.97], "Ge6": [9.07, 8.0, 1.31], "Ge7": [1.39, 0.42, 5.83], "Ge8": [5.92, 10.61, 8.27], "Ge9": [1.84, 3.31, 5.37], "Ge10": [2.24, 6.26, 4.77], "Ge11": [1.4, 2.48, 8.1], "Ge12": [11.34, 9.26, 7.46], "Ge13": [0.03, 0.58, 3.05], "Ge14": [2.13, 7.08, 8.0], "Ge15": [7.05, 9.04, 5.98], "Ge16": [1.27, 8.75, 3.51], "Ge17": [6.58, 1.39, 7.22], "Ge18": [6.08, 2.75, 1.65], "Ge19": [10.29, 5.98, 3.48], "Ge20": [3.29, 4.46, 1.14], "Ge21": [4.14, 5.23, 9.86], "Ge22": [1.81, 9.72, 6.42], "Ge23": [4.03, 10.02, 10.54], "Ge24": [-0.35, 6.58, 10.3], "Ge25": [3.63, 7.49, 2.4], "Ge26": [1.88, 1.79, 1.03], "Ge27": [6.91, 4.95, 11.27], "Ge28": [7.38, 5.02, 2.96], "Ge29": [11.21, 3.07, 3.67], "Ge30": [9.01, 1.97, 5.55], "Ge31": [6.43, 7.96, 3.19], "Ge32": [9.42, 6.96, 6.29], "Ge33": [11.46, 10.01, 1.29], "Ge34": [9.22, 1.82, 8.48], "Ge35": [9.28, 11.52, 6.87], "Ge36": [8.71, 6.24, 9.04], "O37": [11.63, 1.87, 2.5], "O38": [2.03, 3.4, 1.7], "O39": [2.29, 3.55, 7.04], "O40": [2.88, 4.55, 10.86], "O41": [0.54, 10.41, 0.48], "O42": [0.18, 3.42, 8.85], "O43": [-0.02, 9.72, 9.33], "O44": [9.75, 2.62, 7.01], "O45": [10.88, 11.55, 1.84], "O46": [1.59, 0.6, 2.27], "O47": [3.52, 6.52, 8.88], "O48": [2.37, 8.69, 2.14], "O49": [0.56, 1.89, -0.12], "O50": [5.15, 1.23, 10.16], "O51": [9.58, 0.33, 5.34], "O52": [1.99, 6.26, 6.47], "O53": [7.41, 7.42, 8.84], "O54": [8.11, 7.6, -0.08], "O55": [2.33, 1.67, 4.97], "O56": [-0.35, 4.98, 11.04], "O57": [7.47, 2.04, 8.59], "O58": [10.27, 6.95, 2.03], "O59": [6.99, 3.31, 3.04], "O60": [6.51, 3.29, 11.62], "O61": [4.78, 3.91, 1.82], "O62": [9.41, 0.08, 8.22], "O63": [2.63, 1.84, 9.15], "O64": [5.15, 8.23, 2.01], "O65": [6.4, 11.95, 7.29], "O66": [4.89, 1.72, 7.39], "O67": [8.73, 5.37, 3.98], "O68": [9.08, 5.65, 7.42], "O69": [2.01, 11.43, 6.69], "O70": [8.31, 10.18, 6.35], "O71": [6.22, 6.23, 3.46], "O72": [10.04, 9.28, 0.63], "O73": [10.02, 8.15, 7.45], "O74": [4.78, 3.89, 8.95], "O75": [5.81, 9.23, 7.19], "O76": [5.75, 1.04, 1.59], "O77": [2.24, 9.49, 4.76], "O78": [9.56, 2.81, 4.15], "O79": [-0.15, 12.2, 4.83], "O80": [3.34, 1.26, 0.28], "O81": [10.88, 10.87, 7.05], "O82": [10.2, 6.75, 9.81], "O83": [3.65, 7.04, 4.11], "O84": [11.3, 4.65, 2.97], "O85": [0.3, 7.75, 11.42], "O86": [0.6, 6.76, 8.8], "O87": [2.43, 4.57, 4.33], "O88": [7.99, 8.47, 2.6], "O89": [8.1, 4.91, 10.01], "O90": [4.17, 11.19, 11.86], "O91": [10.01, 2.49, 9.87], "O92": [5.13, 8.65, 10.6], "O93": [2.62, 8.74, 7.64], "O94": [0.89, 7.09, 3.99], "O95": [7.26, 2.0, 5.72], "O96": [0.08, 3.34, 5.4], "O97": [2.45, 9.33, 10.61], "O98": [4.36, 10.87, 9.03], "O99": [10.63, 6.73, 5.05], "O100": [-0.19, 9.58, 3.14], "O101": [7.88, 5.41, 1.32], "O102": [7.87, 7.52, 5.71], "O103": [6.14, 9.1, 4.48], "O104": [7.12, 10.16, 9.5], "O105": [0.17, 9.12, 6.52], "O106": [5.48, 5.87, 10.8], "O107": [0.64, 1.18, 7.22], "O108": [3.06, 6.14, 1.46]}}, "gap_in_hse06_ev": 5.16, "gap_in_r2scan_ev": 3.88, "levels": [{"charges": "+2/+1", "above_valence_edge_in_hse06_ev": 0.88, "below_conduction_edge_in_hse06_ev": 4.27, "above_valence_edge_in_r2scan_ev": -0.21}, {"charges": "+1/0", "above_valence_edge_in_hse06_ev": 0.45, "below_conduction_edge_in_hse06_ev": 4.7, "above_valence_edge_in_r2scan_ev": -0.25}, {"charges": "+2/0", "above_valence_edge_in_hse06_ev": 0.67, "below_conduction_edge_in_hse06_ev": 4.49, "above_valence_edge_in_r2scan_ev": -0.23}], "vertical_levels": [{"from_charge": "+1", "to_charge": "0", "above_valence_edge_in_hse06_ev": 2.54, "below_conduction_edge_in_hse06_ev": 2.62}], "u_by_charge_in_hse06_ev": {"+1": -0.43}, "states_in_hse06": [{"charge": "+2", "unpaired_electrons": 0, "carriers": "bound", "lowest_of_the_charges_tried_at_fermi_levels": "below 0.67 eV", "correction_included_in_hse06_ev": 1.03, "new_bonds_between_anions": ["O73–O82 at 1.44 Å"], "trapped_pairs": [{"what": "two holes, in a new bond", "mainly_on": [{"atom": "O73", "bonds": "O at 1.44, Ge at 1.83 Å"}, {"atom": "O82", "bonds": "O at 1.44, Ge at 1.95, Ge at 1.99 Å"}]}], "other_minima": [{"uncorrected_energy_over_this_in_hse06_ev": 0.78, "unpaired_electrons": 0}], "unpaired_electrons_tried_in_either_method": [0], "starts": {"HSE06": 2, "r²SCAN": 18}, "largest_force_ev_per_angstrom": 0.023, "relaxed_positions_of_atoms_that_moved_over_0.15_angstrom": {"Ge4": [0.9, 9.34, 11.07], "Ge12": [11.52, 9.2, 7.77], "Ge14": [2.41, 7.08, 7.92], "Ge18": [6.24, 2.83, 1.56], "Ge19": [11.02, 6.25, 3.48], "Ge20": [3.49, 4.53, 0.93], "Ge21": [4.46, 5.3, 9.7], "Ge23": [4.18, 9.96, 10.72], "Ge24": [-0.08, 6.55, 10.21], "Ge26": [1.98, 1.7, 0.9], "Ge27": [7.21, 5.05, 11.38], "Ge28": [7.38, 5.04, 3.11], "Ge30": [9.02, 1.71, 5.54], "Ge32": [8.92, 6.21, 5.71], "Ge35": [9.2, 11.34, 7.1], "Ge36": [8.67, 6.2, 8.84], "O37": [11.75, 1.96, 2.5], "O38": [2.42, 3.29, 1.47], "O40": [3.07, 4.86, 10.67], "O43": [0.44, 9.66, 9.42], "O44": [9.73, 2.45, 6.97], "O47": [3.91, 6.51, 8.56], "O48": [2.22, 8.62, 2.13], "O51": [9.58, 0.04, 5.5], "O52": [1.88, 6.38, 6.41], "O54": [8.32, 7.53, -0.13], "O56": [-0.53, 5.04, 10.89], "O60": [6.93, 3.35, 11.68], "O61": [5.09, 4.16, 1.43], "O62": [9.26, 0.02, 8.36], "O63": [2.71, 2.12, 9.22], "O67": [8.58, 5.12, 4.38], "O68": [8.96, 5.45, 7.3], "O69": [2.12, 11.44, 6.56], "O70": [8.39, 9.88, 6.61], "O73": [10.58, 7.63, 7.86], "O74": [5.01, 3.89, 8.87], "O76": [5.64, 1.22, 1.55], "O77": [2.16, 9.35, 4.8], "O78": [9.55, 2.5, 4.11], "O80": [3.2, 0.74, 0.13], "O81": [10.72, 10.7, 7.63], "O82": [10.44, 6.96, 9.12], "O83": [3.46, 7.07, 4.06], "O86": [1.01, 6.67, 8.9], "O87": [2.23, 4.58, 4.24], "O89": [8.53, 5.13, 10.19], "O90": [4.48, 11.2, 11.92], "O92": [5.26, 8.56, 10.73], "O94": [0.63, 7.1, 3.97], "O95": [7.27, 1.77, 5.66], "O97": [2.63, 9.23, 11.01], "O98": [4.35, 10.75, 9.16], "O101": [8.0, 5.5, 1.5], "O102": [7.66, 7.37, 5.8], "O105": [0.13, 9.28, 6.64], "O106": [5.85, 5.88, 10.62], "O107": [0.82, 1.16, 7.26]}}, {"charge": "+1", "unpaired_electrons": 1, "carriers": "bound", "correction_included_in_hse06_ev": 0.3, "atoms_with_most_spin": [{"atom": "O62", "spin": 0.84, "bonds": "Ge at 1.86, Ge at 2.00 Å"}], "other_minima": [{"uncorrected_energy_over_this_in_hse06_ev": 0.11, "unpaired_electrons": 1}, {"uncorrected_energy_over_this_in_hse06_ev": 0.18, "unpaired_electrons": 1}, {"uncorrected_energy_over_this_in_hse06_ev": 0.32, "unpaired_electrons": 1}], "unpaired_electrons_tried_in_either_method": [1], "starts": {"HSE06": 6, "r²SCAN": 9}, "largest_force_ev_per_angstrom": 0.033, "relaxed_positions_of_atoms_that_moved_over_0.15_angstrom": {"Ge3": [-0.44, 3.39, 10.58], "Ge12": [11.17, 9.44, 7.61], "Ge17": [6.64, 1.4, 7.36], "Ge20": [3.42, 4.46, 1.02], "Ge21": [4.22, 5.19, 9.7], "Ge22": [1.65, 9.78, 6.45], "Ge26": [1.97, 1.66, 1.08], "Ge30": [9.03, 2.1, 5.75], "Ge34": [9.22, 2.13, 8.74], "Ge35": [8.82, 11.51, 7.03], "O38": [2.35, 3.26, 1.66], "O40": [2.98, 4.52, 10.75], "O42": [0.08, 3.25, 8.94], "O44": [9.73, 2.78, 7.22], "O46": [1.57, 0.66, 2.42], "O50": [5.11, 1.34, 10.3], "O51": [9.49, 0.43, 5.67], "O56": [-0.16, 5.02, 11.1], "O57": [7.48, 2.04, 8.77], "O60": [6.72, 3.2, 11.62], "O61": [5.0, 4.04, 1.59], "O62": [9.25, 0.27, 8.55], "O65": [6.8, 11.95, 7.47], "O66": [4.94, 1.43, 7.52], "O69": [2.14, 11.46, 6.54], "O70": [8.26, 10.18, 6.07], "O74": [4.77, 3.82, 8.79], "O77": [2.1, 9.32, 4.84], "O78": [9.57, 2.86, 4.33], "O80": [3.18, 0.71, 0.29], "O81": [10.29, 10.94, 7.76], "O90": [4.47, 11.15, 11.85], "O91": [10.05, 2.65, 10.13], "O93": [2.38, 8.75, 7.66], "O95": [7.28, 2.13, 5.92], "O97": [2.5, 9.49, 10.63], "O104": [7.23, 10.05, 9.41], "O105": [-0.09, 9.74, 6.55], "O106": [5.59, 5.77, 10.63]}}, {"charge": "0", "unpaired_electrons": 0, "lowest_of_the_charges_tried_at_fermi_levels": "above 0.67 eV", "unpaired_electrons_tried_in_either_method": [0], "starts": {"HSE06": 2, "r²SCAN": 5}, "largest_force_ev_per_angstrom": 0.02, "relaxed_positions_of_atoms_that_moved_over_0.15_angstrom": {"O80": [3.27, 1.1, 0.26]}}]}